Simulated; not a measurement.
{"formula": "BiCu3S3", "space_group": "P2_12_12_1", "property": "the gap and the moments in a hybrid functional", "method": {"name": "a hybrid functional, starting from the crystal as relaxed in r²SCAN", "program": "dft", "settings": {"hybrid": "B3LYP"}, "run_in": "B3LYP", "as_run": ["The DFT code calculated the crystal as relaxed in r²SCAN, with no atom moved, in B3LYP, which has 20% exact exchange at every range, with parameters fitted to molecules."], "in_general": "Bands and any moments are made self-consistent in the hybrid from the ground state's magnetic order, with atoms held and without spin–orbit coupling. The less a crystal screens, the more exact exchange it needs. In our tests against 125 nonmagnetic solids' measured gaps, HSE06 was mostly nearer where PBE0 gave under 5 eV, which averaged 0.5 too wide. PBE0 was nearer above. Beyond 6.5 eV both fell short. The DFT code gives the levels and the moments, and our own scripts find the band edges among them.", "caveats": ["Spin–orbit coupling, which is left out, may narrow this gap. In our tests on 266 insulators with bismuth, pooled over methods from PBE and r²SCAN to hybrids and G₀W₀, it took 0.45 eV off the gap in the median, and up to 1.7."]}, "notes": ["The DFT code calculated the crystal as relaxed in r²SCAN, with no atom moved, in B3LYP, which has 20% exact exchange at every range, with parameters fitted to molecules."], "values": {"band_gap_by_B3LYP_in_eV": 2.12}, "structure": {"cell": {"a": 6.659, "b": 7.73, "c": 10.46}, "sites": [["Bi", "4a", 0.1232, 0.1961, 0.263], ["Cu", "4a", 0.0256, 0.5599, 0.5417], ["Cu", "4a", 0.0645, 0.1734, 0.5962], ["Cu", "4a", 0.1282, 0.3637, 0.9145], ["S", "4a", 0.0932, 0.8088, 0.4271], ["S", "4a", 0.1019, 0.8271, 0.0585], ["S", "4a", 0.118, 0.5514, 0.7491]], "relaxed_in": "r²SCAN", "starting_structure": "a measured one from the Crystallography Open Database"}, "notes_on_the_results": {"notes": ["Band gap (B3LYP): 2.12 eV, indirect, from Γ to a point near k = (0.5, 0.12, 0.5). The least direct gap is 2.27 eV, at a point near k = (0, 0.17, 0). Spin–orbit coupling, which is left out, may narrow this gap. In our tests on 266 insulators with bismuth, pooled over methods from PBE and r²SCAN to hybrids and G₀W₀, it took 0.45 eV off the gap in the median, and up to 1.7. r²SCAN's own gap is 1.00 eV, and its least direct gap is 1.14 eV. Here k is in the reciprocal axes of the conventional cell."]}, "run_times": {"this_calculation": ["B3LYP single point (28 atoms, 36 k-points): 51 s on 32 vCPUs (AMD EPYC).", "B3LYP single point with band energies (28 atoms, 36 k-points, bands at 9 k-points): 2.6 min on 32 vCPUs (Intel Xeon).", "Together these used 1.9 vCPU-hours."]}}